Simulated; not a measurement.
{"formula": "CuAlTe2", "space_group": "I-42d", "property": "surface energy and band edges", "of": {"face": "(1 0 1)", "terminations": ["Cu, with Te at 0.67 Å beneath it as cut", "Te, with Al at 0.72 Å beneath it as cut"]}, "method": {"name": "r²SCAN+rVV10 on a slab, with HSE06 for the band edges that are marked so", "program": "dft", "known_error": "In our tests on ten faces, ionisation energies were on average 0.4 eV off in HSE06 and 0.8 in r²SCAN, and up to 1.1 and 1.7 too low (MgO), and seven faces' affinities 0.3 and 0.4 eV off on average, and up to 0.9 and 1.2; the surface energy is untested."}, "notes": ["The band edges are the crystal's own, and leave out the face's states in the gap, which either side may hold.", "The cut breaks 7.5 Cu–Te (2.57 Å) and 2.5 Al–Te (2.63 Å) bonds per nm², for the two new faces together.", "The slab's two sides differ, so its energy and stress are their means, and any pair of numbers is in the order of the terminations.", "The slab is bare and stoichiometric. A learned potential (PET-OMat) chose its cut and starting positions, from which r²SCAN+rVV10 relaxed it, with its middle held. A reconstruction may have been missed.", "The remaining notes are on the crystal's structure and ground state.", "r²SCAN+rVV10 puts Cu's and Ag's filled d levels too high, so such a compound's gap is typically 0.6 to 1.1 eV too narrow, and can close.", "With spin–orbit coupling a gap in r²SCAN+rVV10 is usually too narrow, so it needn't be nearer the real one than the gap without."], "caution": "Some of these results are doubtful; see the notes after them.", "structure": {"cell": {"a": 6.015, "c": 11.953}, "sites": [["Cu", "4a", 0, 0, 0], ["Al", "4b", 0, 0, 0.5], ["Te", "8d", 0.2408, 0.25, 0.125]], "relaxed_in": "r²SCAN+rVV10", "starting_structure": "a calculated one from the Materials Project", "slab": {"atoms": 32, "thickness_A": 21.5, "surface_cell": {"a": 6.02, "b": 7.34, "gamma": 114.2}}}, "values": {"mean_surface_energy_J_per_m2": 0.56, "ionisation_energy_eV": [4.91, 5.0], "electron_affinity_eV": [3.21, 3.3], "ionisation_energy_hse06_eV": [5.33, 5.4], "electron_affinity_hse06_eV": [3.07, 3.14], "empty_surface_states_below_conduction_bottom_eV": 0.3, "mean_tensile_surface_stress_averaged_over_directions_N_per_m": 0.2, "outer_atoms_move_out_from_slab_middle_A": [{"Cu": -1.2}, {"Te": -0.02}]}, "ground_state": {"method": "r²SCAN+rVV10", "program": "dft", "energy_above_hull_meV_per_atom": 0, "magnetic_order": "none"}, "notes_on_the_results": {"notes": ["Relaxing forms new Cu–Cu bonds of 2.68 Å.", "It moves Cu atoms by up to 1.5 Å, so the values are of a face that has rearranged, and may no longer end as it was cut.", "The values leave out spin–orbit coupling, which takes the crystal's gap from 1.70 to 1.54 eV, and can move both band edges."]}, "run_times": {"this_property": ["The learned potential PET-OMat, first guess at the structure, which DFT may not use (8 atoms): 11 s on 4 vCPUs (Intel Xeon).", "The learned potential PET-OMat, screening and relaxations of candidate slabs, 4 runs (at most 128 atoms): from 40 s (1 face) to 3.1 min (13 faces) on 16 vCPUs (Intel Xeon), summing to 6.7 min.", "r²SCAN+rVV10 relaxation in a fixed cell, 6 runs (cell with vacuum): from 1.9 min (32 atoms, 9 k-points, 4 steps) to 47 min (64 atoms, 8 k-points, 8 steps) on 16 vCPUs, summing to 72 min.", "r²SCAN+rVV10 single point, 6 runs: from 18 s (8 atoms, 54 k-points) to 2.3 min (24 atoms, 4 k-points, cell with vacuum) on 4 vCPUs, summing to 6.7 min.", "r²SCAN+rVV10 single point, 11 runs: from 19 s (8 atoms, 160 k-points) to 5.5 min (64 atoms, 10 k-points, cell with vacuum) on 16 vCPUs, summing to 24 min.", "r²SCAN+rVV10 single point with band energies, 3 runs (cell with vacuum): from 1.7 min (32 atoms, 12 k-points, bands at 20 k-points) to 18 min (64 atoms, 10 k-points, bands at 14 k-points) on 16 vCPUs, summing to 26 min.", "r²SCAN+rVV10 single point with band energies, 2 runs (8 atoms, bands at 1 k-point): 28 s (32 k-points) and 31 s (75 k-points) on 4 vCPUs (Intel Xeon).", "HSE06 single point with band energies (8 atoms, 75 k-points, bands at 4 k-points): 56 s on 16 vCPUs (AMD EPYC).", "HSE06 single point, 3 runs (cell with vacuum): from 2.9 min (24 atoms, 4 k-points) to 35 min (40 atoms, 3 k-points) on 16 vCPUs, summing to 48 min.", "Together these used 48 vCPU-hours.", "These runs were for 4 cuts of its faces together."]}}